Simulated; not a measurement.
{"formula": "UVN2", "space_group": "Pnma", "property": "orbital make-up of the electronic states", "method": {"name": "r²SCAN, with Löwdin's projections of the states", "program": "our DFT code", "known_error": "In our tests on 61 crystals, our DFT code and VASP agreed within 0.05 eV on a centre and 1 point on a share nine times in ten, but another choice of orbitals often changes a share by 10 to 60% of itself, and typically moves a centre by 0.1 eV, or by 0.3 for an early metal's d and 0.7 for a metal's p."}, "notes": ["Our DFT code projects the states on free atoms' orbitals, made orthogonal by Löwdin's method, and our own script averages over energy, so counts and shares are approximate.", "A shell's centre is the mean energy of the middle 80% of its filled states, over all its element's atoms, and its marks are the means around their 10% and 90% points. Its count includes its share of the bonds, so a formally empty shell has one too.", "What a shell has below the lowest energy that is counted, as in the 2s bands of N, O and F, is left out, so its count can be short.", "Energies are from the Fermi level, and states are counted down to −12 eV. A shell may have gaps between its marks, so its centre is a mean and needn't be a level. Weight in a distant band can pull a mark far out, and the centre too.", "In reality the 5f states of U are much changed by spin–orbit coupling and by correlation, which are left out, so their figures are only a rough guide.", "Densities of states are of both spins, and are converged to about 5%, except beside narrow peaks and in dips. Those at the Fermi level are averaged over about 0.1 eV, so beside a steep edge they take in its tail.", "The rest of the states lies in shells that aren't named, such as most elements' outer s, or in no orbital, as between the atoms. Most metals' empty p shells aren't projected on, so their neighbours' counts and shares take in part of that weight.", "The d shell of U is wide enough to take in part of the neighbours' states, so its weight in the filled states and at the Fermi level can be too high.", "The remaining notes are on the crystal's structure and ground state.", "A partly filled 5f shell has several states in r²SCAN, and a calculation can end in one that is up to 0.1 eV per atom above the lowest, with another gap and another ranking of the magnetic orders. In our tests, r²SCAN's volumes for metals with moments on uranium ran from 4% too small to 7% too large. In our tests against measurement, r²SCAN bound U₂N₃ too strongly, by 0.12 to 0.15 eV per atom, though it had UN's formation energy right.", "DFT can miss strong correlation in the 5f bands of uranium, so the real states at the Fermi level may be quite different.", "r²SCAN can give a metal moments that are too large, or that the real one lacks, and can choose the wrong order."], "caution": "The crystal's structure or ground state is in some doubt; see the notes after the results.", "structure": {"cell": {"a": 5.499, "b": 3.142, "c": 10.695}, "sites": [["U", "4c", 0.0757, 0.25, 0.1444], ["V", "4c", 0.4301, 0.25, 0.9024], ["N", "4c", 0.1699, 0.25, 0.7534], ["N", "4c", 0.2408, 0.25, 0.4919]], "relaxed_in": "r²SCAN", "starting_structure": "a measured one from the Crystallography Open Database"}, "values": {"filled_shells": {"U 6d": {"electrons_per_atom": 2.0, "centre_eV": -4.3, "lower_mark_eV": -6.7, "upper_mark_eV": -1.0}, "U 5f": {"electrons_per_atom": 2.8, "centre_eV": -1.53, "lower_mark_eV": -4.8, "upper_mark_eV": -0.3}, "V 3d": {"electrons_per_atom": 3.5, "centre_eV": -2.62, "lower_mark_eV": -5.7, "upper_mark_eV": -0.5}, "N 2p": {"electrons_per_atom": 3.8, "centre_eV": -4.89, "lower_mark_eV": -6.5, "upper_mark_eV": -3.3}}, "states_at_the_fermi_level_per_eV_per_atom": 0.36, "mean_states_per_eV_per_atom_in_ranges_from_the_fermi_level": {"−1.5 to 0 eV": 0.65, "−0.3 to 0 eV": 0.43, "0 to 0.3 eV": 0.74, "0 to 1.5 eV": 1.49}, "shares_at_the_fermi_level_percent": {"U 5f": 61, "V 3d": 26, "U 6d": 7, "N 2p": 4, "the rest": 2}, "states_at_the_fermi_level_per_eV_per_atom_of_its_element": {"U 6d": 0.099, "U 5f": 0.88, "V 3d": 0.38, "N 2p": 0.029}}, "ground_state": {"method": "r²SCAN", "program": "our DFT code", "energy_above_hull_meV_per_atom": 0, "magnetic_order": "antiferromagnetic", "kind_of_order_is_decided_in_this_method": false}, "notes_on_the_results": {"notes": ["Within 1.5 eV of the Fermi level the density of states, per eV and atom and averaged over about 0.1 eV, is highest (2.19) at +1.40 eV. Within 1.5 eV of the Fermi level it is lowest (0.34) at −0.05 eV.", "The remaining notes are on the crystal's structure and ground state.", "The ground state's moments on uranium are the spins alone, without the orbital moments that spin–orbit coupling brings. The real moments on uranium, and their order, may be quite different, and in many such metals they vanish.", "The magnetic order is undecided, since the lowest states are too close to rank with confidence."]}, "run_times": {"this_property": ["Our DFT code, r²SCAN single point with density of states (16 atoms, 308 k-points, 1,512-point k-mesh for the density of states, spin-polarised): 4.8 min on 16 vCPUs (AMD EPYC)."]}}